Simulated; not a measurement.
{"material": "amorphous HfSiO₄", "defect": "Nb in place of Hf", "method": "These results are calculated by density functional theory, in the hybrid HSE06 unless a key names another functional. The film is modelled by 6 periodic cells, with no surface, which were chosen from 8 for a low energy, a wide gap and few dangling bonds. First the learned potential PET-MAD-S 1.6 quenched them from the melt at about 70 K/ps, with springs to keep hot anions from pairing. r²SCAN then aged each by keeping whichever of over 100 local disturbances lowered it, and r²SCAN+rVV10 relaxed it to zero stress. Plain r²SCAN then relaxed its atoms once more. Each site is a random Hf atom of a cell. The film only relaxes about the defect, and isn't melted or annealed with it, so an impurity that was there during growth may be bonded otherwise. Our plane-wave PAW DFT code relaxed each charge at fixed volume and spin, first in r²SCAN (500 eV) from distorted starts and from the neighbouring charges' structures, and then in HSE06 (450 eV) from the best of those, at Γ. Spin–orbit coupling and zero-point motion are left out. Charged cells have Kumagai and Oba's correction, and vertical levels that of Gake et al., both in our own code, with the film's dielectric constants from perturbation theory in r²SCAN, at Γ in one to three of its cells.", "known_error": "In our tests, mostly on vacancies, H and main-group guests in oxides and nitrides, a site's thermodynamic level in HSE06 moved by 0.05 eV in VASP at the same structures (root mean square), by 0.2 in a cell four times as large, and by 0.2 with 60% more starts, which moved a mean of six sites by 0.1. Most hardly moved, and a few by 1 eV or more. Those starts moved HSE06's vertical levels by 0.4 eV, and formation energies in both HSE06 and r²SCAN by 0.2, apart from two sites in Si₃N₄. Where we compared them, HSE06's gaps of such cells lay from about 1.5 eV under measured ones (SiO₂ and AlN) to about 1 over (Nb₂O₅), so whether a level near an edge is in a real film's gap isn't settled.", "check_against_measurements": "In HSE06, eleven vertical levels in amorphous oxides were 0.9 eV from measured absorption, photoemission and detrapping energies (root mean square), which misses our bar of 0.6, though an absorption also has the attraction that these leave out. The error in a change was 1.2 eV, against 2.1 for predicting none. HSE06's thermodynamic levels in two silicate glasses failed against redox potentials in melts: under 80% of pairs were in order, and changes were worse than predicting none. A melt compensates each charge and these cells don't, and the errors follow the defect's charge, by about 1 eV for each unit.", "definitions": "A level is the Fermi level at which two relaxed charges are equal in energy, whatever barrier lies between them. A vertical level keeps the atoms of its first charge, and has no attraction between electron and hole. Each method's edges are its own highest filled and lowest empty levels of the same cell with nothing added. They can be tail states, and they and the film's own traps can lie on the miscoordinated atoms that a fast quench leaves. U is the level at which a charge gains an electron less that at which it loses one. It is given only at sites where every carrier is on or beside the defect, and the spin on the Nb changes in both steps with no bond between anions made or broken, so its mean needn't be the difference of the mean levels. A carrier counts as spread if under about half of it lies in a sphere of 15 atoms' volume. So small a cell can't hold a shallow, hydrogen-like state. A state with no unpaired electron is spin-restricted. Each method has its own state of each charge, which is the lowest that it found, except that one with a spread carrier has to be 0.7 eV lower to count, and one with a carrier trapped elsewhere 0.5 eV. Charges that weren't tried can be lower, as the film itself can trap further carriers. A bond is any contact within 0.45 Å of the covalent radii's sum that no third atom bridges at over 80°. Formation energies have the Fermi level at the method's own valence edge, and exchange atoms with bcc Nb and hcp Hf. They leave out what the glass itself gained, where undoing the defect shows a gain. If the Nb held all the change, its formal valence would be the charge plus 4. An atom's spin or share is that in its Voronoi cell.", "charges_tried": ["+1", "0", "−1"], "site": "2 of 6", "place_angstrom": [5.75, 0.67, 1.84], "bonds_of_the_Hf_that_was_there_in_r2scan": "O at 1.90, O at 1.96, O at 1.99, O at 2.12, O at 2.16 Å", "the_host_cells_atoms_by_number_of_bonds_in_r2scan": {"Hf": {"5": 3, "6": 8, "7": 5, "8": 2}, "O": {"2": 35, "3": 32, "4": 5}, "Si": {"4": 18}}, "structure_before_relaxing_made_from_the_r2scan_host": {"lattice_angstrom": [[11.216, -0.168, -0.146], [-0.168, 11.274, -0.493], [-0.139, -0.49, 11.715]], "positions_angstrom": {"Hf1": [1.93, 1.25, 8.39], "Hf2": [2.91, 9.06, 1.54], "Hf3": [10.09, 8.39, 4.92], "Hf4": [0.16, 4.84, 1.02], "Hf5": [9.53, 5.81, 10.0], "Hf6": [2.87, 10.13, 9.76], "Hf7": [6.29, 4.38, 2.33], "Hf8": [3.73, 6.86, 9.02], "Hf9": [10.75, 9.46, 1.72], "Hf10": [1.45, 8.65, 7.02], "Hf11": [9.83, 2.53, 3.53], "Hf12": [9.43, 9.12, 8.58], "Hf13": [6.83, 5.53, 8.17], "Hf14": [1.08, 7.36, 10.75], "Hf15": [6.08, 7.21, 0.32], "Hf16": [0.97, 0.13, 5.03], "Hf17": [6.47, 8.53, 9.3], "O18": [9.74, 5.62, 2.14], "O19": [7.27, 0.01, 6.18], "O20": [1.06, 9.47, 5.3], "O21": [1.35, 10.7, 2.19], "O22": [5.61, 6.73, 10.04], "O23": [9.31, 8.12, 2.23], "O24": [11.22, 6.27, -0.28], "O25": [7.49, 9.39, 7.6], "O26": [4.58, 8.04, 1.12], "O27": [2.6, 1.83, 1.89], "O28": [9.45, 2.21, 8.17], "O29": [4.78, 4.81, 3.42], "O30": [7.71, 4.03, 3.76], "O31": [6.89, 4.81, 6.34], "O32": [3.09, 2.79, 7.92], "O33": [0.94, 1.02, 6.74], "O34": [7.64, 3.45, 0.33], "O35": [2.51, 5.75, 4.5], "O36": [10.19, -0.3, 8.95], "O37": [7.93, 9.89, 9.94], "O38": [8.47, 1.25, 4.09], "O39": [7.17, 4.47, 9.86], "O40": [9.7, 3.88, 11.03], "O41": [3.83, 0.64, 9.33], "O42": [7.16, 6.43, 2.04], "O43": [5.62, 9.14, 5.75], "O44": [0.48, 1.97, 9.48], "O45": [6.55, 2.37, 5.43], "O46": [9.89, 2.95, 1.48], "O47": [4.76, 4.96, 8.35], "O48": [11.25, 4.01, 7.08], "O49": [0.69, 6.78, 6.68], "O50": [2.0, 0.77, -0.49], "O51": [8.05, 7.11, 8.97], "O52": [5.71, 2.35, 10.27], "O53": [11.26, 1.35, 3.76], "O54": [1.95, -0.84, 8.53], "O55": [7.51, 0.28, 1.08], "O56": [3.42, 7.96, 6.87], "O57": [9.55, 10.2, 0.39], "O58": [0.28, 7.05, 3.86], "O59": [8.51, 6.8, -0.02], "O60": [8.97, 4.82, 8.13], "O61": [2.76, 0.8, 4.42], "O62": [4.92, 6.66, 5.15], "O63": [4.0, 4.26, 5.93], "O64": [10.4, 7.92, 9.88], "O65": [4.52, 8.95, 9.31], "O66": [2.79, 6.28, 10.58], "O67": [2.41, 8.95, 11.32], "O68": [0.91, 8.43, 1.08], "O69": [9.02, 3.35, 5.86], "O70": [3.8, 10.9, 1.83], "O71": [0.2, 5.91, 9.16], "O72": [5.77, 7.29, 7.58], "O73": [6.1, 0.27, 3.76], "O74": [1.98, 8.13, 9.0], "O75": [10.45, 9.96, 3.64], "O76": [1.57, 5.7, 2.08], "O77": [9.32, 1.36, 10.7], "O78": [4.89, 0.57, -0.14], "O79": [2.42, 5.34, 7.86], "O80": [9.3, 6.49, 4.73], "O81": [10.82, 4.25, 3.93], "O82": [3.54, 2.85, -0.38], "O83": [6.97, 9.04, -0.13], "O84": [8.25, 8.99, 5.14], "O85": [5.72, 2.57, 1.97], "O86": [-0.79, 8.85, 7.06], "O87": [5.74, 5.06, 0.31], "O88": [2.63, 7.98, 3.17], "O89": [1.11, 3.29, 0.37], "Si90": [7.08, 0.92, 4.85], "Si91": [2.23, 2.15, 0.32], "Si92": [10.29, 5.73, 3.76], "Si93": [9.19, 3.06, 0.0], "Si94": [7.47, 3.69, 5.36], "Si95": [4.91, 7.8, 6.26], "Si96": [8.21, -0.95, 0.35], "Si97": [8.7, 6.79, 1.59], "Si98": [3.6, 4.21, 7.48], "Si99": [6.42, 3.61, 10.97], "Si100": [4.05, 5.35, 4.75], "Si101": [7.13, 9.71, 6.02], "Si102": [10.17, 1.27, 9.29], "Si103": [1.81, 6.64, 3.36], "Si104": [4.61, 1.87, -1.09], "Si105": [2.7, 0.56, 2.85], "Si106": [0.77, 5.55, 7.69], "Si107": [9.69, 3.58, 7.34], "Nb108": [5.75, 0.67, 1.84]}}, "gap_in_hse06_ev": 6.01, "gap_in_r2scan_ev": 4.84, "levels": [{"charges": "+1/0", "above_valence_edge_in_hse06_ev": 4.11, "below_conduction_edge_in_hse06_ev": 1.9, "above_valence_edge_in_r2scan_ev": 3.42}, {"charges": "0/−1", "above_valence_edge_in_hse06_ev": 5.23, "below_conduction_edge_in_hse06_ev": 0.78, "above_valence_edge_in_r2scan_ev": 4.41}], "vertical_levels": [{"from_charge": "+1", "to_charge": "0", "above_valence_edge_in_hse06_ev": 5.31, "below_conduction_edge_in_hse06_ev": 0.7}, {"from_charge": "0", "to_charge": "+1", "above_valence_edge_in_hse06_ev": 2.8, "below_conduction_edge_in_hse06_ev": 3.21}, {"from_charge": "0", "to_charge": "−1", "above_valence_edge_in_hse06_ev": 6.23, "below_conduction_edge_in_hse06_ev": -0.22, "notes_on_hse06": ["Here it lies within the conduction band."]}, {"from_charge": "−1", "to_charge": "0", "above_valence_edge_in_hse06_ev": 4.02, "below_conduction_edge_in_hse06_ev": 1.99}], "u_by_charge_in_hse06_ev": {"0": 1.12}, "states_in_hse06": [{"charge": "+1", "unpaired_electrons": 0, "lowest_of_the_charges_tried_at_fermi_levels": "below 4.11 eV", "formation_energy_in_r2scan_ev": 0.13, "correction_included_in_hse06_ev": 0.1, "bonds_of_the_added_Nb": "O at 1.78, O at 1.87, O at 1.90, O at 2.03, O at 2.04 Å", "unpaired_electrons_tried_in_either_method": [0], "starts": {"HSE06": 1, "r²SCAN": 6}, "largest_force_ev_per_angstrom": 0.015, "relaxed_positions_of_atoms_that_moved_over_0.15_angstrom": {"O78": [4.97, 0.67, -0.03]}}, {"charge": "0", "unpaired_electrons": 1, "carriers": "on or beside the defect", "lowest_of_the_charges_tried_at_fermi_levels": "above 4.11 eV and below 5.23 eV", "formation_energy_in_r2scan_ev": 3.55, "bonds_of_the_added_Nb": "O at 1.88, O at 1.90, O at 1.97, O at 2.06, O at 2.18 Å", "atoms_with_most_spin": [{"atom": "Nb108", "spin": 0.75}], "unpaired_electrons_tried_in_either_method": [1], "starts": {"HSE06": 1, "r²SCAN": 9}, "largest_force_ev_per_angstrom": 0.035}, {"charge": "−1", "unpaired_electrons": 2, "carriers": "on or beside the defect", "lowest_of_the_charges_tried_at_fermi_levels": "above 5.23 eV", "formation_energy_in_r2scan_ev": 7.95, "correction_included_in_hse06_ev": 0.26, "bonds_of_the_added_Nb": "O at 1.99, O at 2.01, O at 2.02, O at 2.10, O at 2.32 Å", "atoms_with_most_spin": [{"atom": "Nb108", "spin": 1.49}], "other_minima": [{"uncorrected_energy_over_this_in_hse06_ev": 0.37, "unpaired_electrons": 0}], "unpaired_electrons_tried_in_either_method": [0, 2], "starts": {"HSE06": 2, "r²SCAN": 12}, "largest_force_ev_per_angstrom": 0.046, "relaxed_positions_of_atoms_that_moved_over_0.15_angstrom": {"O55": [7.53, 0.43, 0.93], "Nb108": [5.77, 0.46, 1.92]}}]}